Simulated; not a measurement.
{"formula": "C20H20MnN2O8", "space_group": "P-1", "property": "Bader charges", "method": {"name": "r²SCAN+rVV10, with Bader's analysis of the density", "program": "our DFT code", "known_error": "In our tests on over 100 crystals, our DFT code's and VASP's mean charges of an element differed by 0.01 e in the median, and by about 0.3 e at most, in perchlorates, where our DFT code's match a calculation with all the electrons."}, "notes": ["Sites are numbered by element in the order of the structure's list, and are given only where an element's atoms differ by 0.05 e or more.", "A Bader charge is not an oxidation state: in a salt it's usually smaller, and in an alloy it also counts how the atoms share the space.", "Our own script averages the atoms' charges, and gives any maximum of the density on a bond between two like atoms of a non-metal or metalloid to those atoms.", "The remaining notes are on the crystal's structure and ground state.", "Without a U, the gap in r²SCAN+rVV10 of a compound with moments on an open d shell can be several times too narrow.", "r²SCAN+rVV10 can choose the wrong magnetic order, or give one to a crystal that really has none."], "caution": "The crystal's structure or ground state is in some doubt; see the notes after the results.", "values": {"mean_charges_e": {"N": -1.35, "H": 0.19, "Mn": 1.57, "C": 0.37, "O": -1.25}, "charges_of_unlike_sites_e": {"H1": 0.06, "H2": 0.07, "H3": 0.04, "H4": 0.64, "H5": 0.13, "H6": 0.08, "H7": 0.1, "H8": 0.07, "H9": 0.09, "H10": 0.63, "C1": -0.02, "C2": 1.74, "C3": 0.55, "C4": -0.02, "C5": 0.53, "C6": -0.04, "C7": -0.04, "C8": -0.02, "C9": 0.47, "C10": 0.5, "O1": -1.26, "O2": -1.3, "O3": -1.29, "O4": -1.16}, "mean_basin_volumes_Å3": {"N": 14.1, "H": 5.1, "Mn": 10.1, "C": 9.3, "O": 15.9}}, "structure": {"cell": {"a": 5.614, "b": 8.001, "c": 10.763, "alpha": 105.32, "beta": 96.96, "gamma": 98.8}, "sites": [["N", "2i", 0.0079, 0.2003, 0.1924], ["H", "2i", 0.1299, 0.7722, 0.3898], ["H", "2i", 0.1298, 0.9862, 0.6017], ["H", "2i", 0.2391, 0.5599, 0.2543], ["H", "2i", 0.265, 0.2445, 0.9419], ["H", "2i", 0.3107, 0.727, 0.8738], ["H", "2i", 0.3255, 0.5141, 0.6672], ["H", "2i", 0.3266, 0.1478, 0.2776], ["H", "2i", 0.3378, 0.3519, 0.4937], ["H", "2i", 0.3884, 0.5445, 0.117], ["H", "2i", 0.47, 0.1273, 0.9318], ["Mn", "1a", 0, 0, 0], ["C", "2i", 0.0026, 0.4382, 0.4359], ["C", "2i", 0.1302, 0.7159, 0.13], ["C", "2i", 0.1697, 0.706, 0.79], ["C", "2i", 0.1784, 0.5872, 0.6718], ["C", "2i", 0.1851, 0.2255, 0.2945], ["C", "2i", 0.1895, 0.3413, 0.4161], ["C", "2i", 0.2937, 0.8699, 0.4373], ["C", "2i", 0.292, 0.9909, 0.5565], ["C", "2i", 0.3229, 0.6354, 0.1945], ["C", "2i", 0.4957, 0.122, 0.6195], ["O", "2i", 0.0859, 0.3633, 0.8921], ["O", "2i", 0.209, 0.8574, 0.102], ["O", "2i", 0.3394, 0.1595, 0.9804], ["O", "2i", 0.4675, 0.2385, 0.7325]], "relaxed_in": "r²SCAN+rVV10", "starting_structure": "a measured one from the Crystallography Open Database"}, "ground_state": {"method": "r²SCAN+rVV10", "program": "our DFT code", "energy_above_hull_meV_per_atom": 194, "magnetic_order": "ferromagnetic", "kind_of_order_is_decided_in_this_method": false}, "notes_on_the_results": {"notes": ["The remaining notes are on the crystal's structure and ground state.", "Its volume ends 6% smaller than in the measured structure from which it began. The calculation leaves out thermal and zero-point expansion.", "The magnetic order is undecided, since the lowest states are too close to rank with confidence.", "The gap depends on the order: in r²SCAN+rVV10 and on the same k-points, another state, with opposed spins and no net moment, has a gap that is 0.07 eV wider."]}, "run_times": {"this_property": ["Our DFT code, r²SCAN+rVV10 single point with Bader charges (51 atoms, 96 k-points, spin-polarised): 95 s on 16 vCPUs (AMD EPYC)."]}}